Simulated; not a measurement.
{"formula": "CdSnBi2", "space_group": "Fm-3m", "property": "plasma frequency and Fermi velocity", "method": {"name": "r²SCAN+rVV10", "program": "The DFT code and BoltzTraP2 26.3.1", "known_error": "In our tests on 28 metals, its plasma frequencies missed the measured ones by 13% in the median and were mostly too high, most of all in the magnets Fe and FeSn, at 1.7 and 2.6 times the measured."}, "notes": ["BoltzTraP2 interpolated the bands from 72 irreducible k-points. The sums over the Fermi surface are at 300 K, without spin–orbit coupling. The plasma frequency is Drude's, unscreened. All electrons are taken to have one mean free path λ, which isn't calculated. Correlations that make electrons heavier are left out."], "caution": "The crystal's structure or ground state is in some doubt; see the notes after the results.", "values": {"plasma_frequency_eV": 7.74, "rms_fermi_velocity_1e5_m_per_s": 11.5, "resistivity_times_mean_free_path_1e-16_ohm_m2": 9.84}, "structure": {"cell": {"a": 7.648}, "sites": [["Cd", "4a", 0, 0, 0], ["Sn", "4b", 0.5, 0.5, 0.5], ["Bi", "8c", 0.25, 0.25, 0.25]], "relaxed_in": "r²SCAN+rVV10", "starting_structure": "a calculated one from the Alexandria database"}, "ground_state": {"method": "r²SCAN+rVV10", "program": "dft", "energy_above_hull_meV_per_atom": 169, "magnetic_order": "none"}, "notes_on_the_results": {"notes": ["On their own k-mesh, these sums have 0.49 states per eV and atom at the Fermi level.", "The remaining notes are on the crystal's structure and ground state.", "Another structure of this formula, one built by analogy with a form of CdSnSb₂, in space group I-42d, lies 87 meV per atom below the crystal.", "Spin–orbit coupling takes the ground state's density of states at the Fermi level from 0.47 to 0.58 per eV per atom."]}, "run_times": {"this_property": ["r²SCAN+rVV10 single point with band energies, 3 runs (4 atoms, 432 k-points): from 6 s (bands at 35 k-points) to 19 s (bands at 320 k-points) on 4 vCPUs (AMD EPYC), summing to 32 s.", "BoltzTraP2, band interpolation and Boltzmann transport, 2 runs (4 atoms, 7 bands): 12 s (35 irreducible k-points) and 12 s (72 irreducible k-points) on 4 vCPUs (AMD EPYC).", "Together these used 3.7 vCPU-minutes."]}}